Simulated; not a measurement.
{"material": "amorphous Si₆₁B₃₃H₆ at 2.066 g/cm³", "family": "covalent amorphous films", "design": {"base": "Si", "second": "H", "second_percent": 6, "third": "B", "third_percent": 33, "fourth": null, "fourth_percent": 0, "packing": 89}, "nominal_atomic_percent": {"B": 33.0, "H": 6.0, "Si": 61.0}, "method": "One cell of this glass, which learned potentials quenched from the melt and DFT then relaxed. One cell's values scatter about the glass's. Springs hindered gas molecules from forming while it was hot, and where there is Si they also hinder any O from bonding to C or H. The density is an input. So fast a quench leaves far more dangling bonds than a real film has, and the composition may really crystallise or unmix. VASP then calculated the cells in r²SCAN+rVV10 at one k-point, without spin. A cell counts as relaxed if no force is over 0.15 eV/Å. A learned potential proposes how the ions follow a strain or a field, and directions in which it slides are pinned. That can leave one cell's modulus a fifth too high. The moduli are Voigt's averages, an upper bound. Neighbours are counted within 0.4 Å of the sum of their covalent radii but not across four-membered rings, and their means are over the atoms other than hydrogen. The mean bond length averages each kind of bond's median, and leaves out bonds to hydrogen. The formation energy is from the elements' crystals and molecules, whose runs had their own cutoff and k-meshes, with no correction. The electrons' responses are plain r²SCAN's. The spectrum is of independent electrons on a finer mesh, with the empty bands raised by HSE06's shift. The index is at 633 nm, from ε∞ in a finite field, with that spectrum's dispersion. A defect's absorption can pull a cell's index below √ε∞.", "check_against_measurements": {"summary": "Against measurements on deposited films, at their measured densities, this method's mean error, and its root-mean-square error in a change, were: Young's modulus 15% high and 31% (9 cases, and 4 with no value); index 31% high and 76% (10 cases, and 7 with no value); dielectric constant κ 4% low and 23% (13 cases, and 1 with no value). Over amorphous materials of all sorts, they were 1% high and 2% for 50 bond lengths, and 1% high and 13% for 53 coordination numbers. The index did no better than predicting no change. No formation energy or thermal conductivity was compared.", "properties": {"Young's modulus": {"bar": "missed, with an error in a change of 31%, against a bar of 22% and 143% for predicting no change", "least_change_taken_as_resolved": "37%"}, "dielectric constant κ": {"bar": "missed, with an error in a change of 23%, against a bar of 15% and 40% for predicting no change", "least_change_taken_as_resolved": "27%"}, "mean bond length": {"bar": "missed, with an error in a change of 2.7% among films, against a bar of 2% and 22% for predicting no change", "least_change_taken_as_resolved": "4%"}, "mean coordination number": {"bar": "missed, with an error in a change of 13% (15% among films), against a bar of 10% and 69% for predicting no change", "least_change_taken_as_resolved": "17%"}}, "failed": {"refractive index": "an error in a change of 76%, against a bar of 3.5% and 18% for predicting no change"}}, "atoms_in_the_cell": {"B": 34, "H": 6, "Si": 63}, "density_g_per_cm3": 2.066, "youngs_modulus_gpa": 115.095, "mean_coordination": 4.557, "mean_bond_length_angstrom": 2.132, "formation_energy_ev_per_atom": 0.276, "pressure_gpa": -3.664, "bulk_modulus_gpa": 61.469, "shear_modulus_gpa": 48.444, "failures": [], "structure_from_the_learned_potential": {"cubic_cell_side_angstrom": 11.987, "positions_angstrom": {"B": [[3.267, 6.143, 9.495], [7.627, 2.093, 9.31], [8.029, 6.028, 2.096], [2.128, 6.16, 10.715], [8.52, 0.352, 11.408], [11.159, 6.876, 11.898], [9.701, 1.61, 11.183], [10.274, 7.901, 2.573], [8.785, 7.687, 1.483], [8.585, 0.034, 7.299], [10.796, 6.417, 3.26], [7.497, 11.639, 8.61], [11.433, 5.106, 2.346], [8.224, 11.251, 10.123], [9.483, 7.259, 11.71], [9.092, 6.789, 3.204], [7.957, 2.028, 10.999], [10.62, 1.766, 9.749], [10.507, 8.182, 0.89], [9.14, 2.763, 9.789], [8.233, 2.851, 8.008], [8.967, 1.711, 6.888], [7.841, 4.895, 5.51], [9.983, 11.986, 10.234], [7.408, 1.291, 7.694], [9.22, 11.092, 8.689], [9.611, 5.033, 2.82], [8.656, 4.707, 1.088], [7.053, 0.652, 10.165], [9.902, 5.434, 11.824], [10.321, 4.29, 1.27], [8.265, 6.236, 0.386], [11.574, 5.357, 0.652], [11.686, 6.977, 1.719]], "H": [[6.357, 1.35, 7.132], [8.493, 11.302, 6.352], [4.116, 2.007, 5.346], [3.676, 1.621, 3.129], [10.452, 8.869, 3.252], [6.608, 10.91, 8.279]], "Si": [[6.537, 6.112, 11.302], [0.206, 11.601, 6.808], [2.103, 6.711, 4.23], [5.054, 9.163, 10.545], [8.707, 7.919, 9.915], [10.213, 7.387, 6.715], [4.126, 2.01, 0.052], [8.847, 1.204, 2.723], [0.977, 4.535, 7.364], [1.053, 4.617, 11.486], [0.222, 9.304, 9.412], [10.369, 2.255, 1.109], [1.564, 7.687, 2.156], [1.74, 0.101, 10.939], [2.335, 9.823, 3.052], [1.749, 2.233, 0.137], [2.157, 2.817, 8.639], [2.932, 0.462, 8.938], [4.703, 7.547, 8.899], [4.816, 4.559, 7.236], [1.872, 10.347, 7.978], [6.977, 6.52, 8.988], [7.306, 3.255, 0.524], [7.361, 9.574, 10.862], [0.706, 3.756, 3.301], [7.721, 9.377, 1.198], [0.493, 1.688, 2.05], [9.608, 1.7, 4.939], [5.031, 7.676, 0.355], [4.18, 10.755, 1.869], [10.958, 10.242, 1.038], [2.898, 4.53, 3.646], [4.698, 1.093, 2.179], [8.864, 11.396, 1.221], [9.47, 4.084, 4.652], [10.126, 4.492, 10.038], [11.238, 5.862, 8.46], [11.771, 6.603, 5.015], [8.231, 6.841, 5.074], [11.636, 10.993, 10.92], [6.756, 2.239, 2.586], [0.406, 11.331, 2.787], [3.279, 8.474, 7.147], [0.35, 2.767, 10.098], [3.572, 8.448, 4.825], [3.944, 4.245, 9.429], [7.237, 4.647, 7.419], [11.772, 4.265, 5.389], [4.166, 5.154, 1.688], [2.877, 6.085, 7.504], [4.948, 0.547, 10.399], [4.372, 3.469, 5.21], [5.849, 7.79, 4.219], [10.06, 9.182, 8.39], [6.112, 5.853, 2.871], [3.739, 10.837, 11.533], [2.903, 6.756, 0.502], [6.465, 3.969, 4.239], [11.493, 0.245, 4.796], [0.379, 7.09, 10.254], [10.478, 0.72, 8.018], [5.173, 4.118, 11.75], [5.719, 9.014, 2.205]]}}, "structure_relaxed_by_dft": {"cubic_cell_side_angstrom": 11.987, "positions_angstrom": {"B": [[3.072, 6.383, 9.349], [7.652, 1.92, 9.256], [7.995, 6.145, 2.045], [2.257, 5.896, 10.74], [8.497, 0.371, 11.461], [11.196, 6.776, 11.846], [9.688, 1.623, 11.217], [10.347, 7.861, 2.533], [8.813, 7.708, 1.391], [8.641, 0.082, 7.279], [10.786, 6.389, 3.238], [7.504, 11.825, 8.631], [11.455, 5.009, 2.331], [8.268, 11.26, 10.129], [9.561, 7.287, 11.653], [9.083, 6.707, 3.214], [7.95, 2.027, 11.02], [10.603, 1.714, 9.775], [10.469, 8.204, 0.861], [9.127, 2.748, 9.794], [8.258, 2.892, 8.052], [9.055, 1.787, 6.898], [7.791, 4.941, 5.608], [9.991, 11.982, 10.283], [7.47, 1.388, 7.558], [9.232, 11.122, 8.667], [9.658, 5.024, 2.804], [8.684, 4.728, 0.99], [7.077, 0.637, 10.301], [9.905, 5.469, 11.789], [10.279, 4.252, 1.303], [8.268, 6.251, 0.352], [11.624, 5.357, 0.688], [11.695, 6.933, 1.693]], "H": [[6.431, 1.416, 6.967], [8.585, 11.348, 6.324], [4.18, 2.028, 5.454], [3.704, 1.626, 3.162], [10.521, 8.813, 3.252], [6.566, 11.157, 8.299]], "Si": [[6.513, 6.151, 11.337], [0.219, 11.607, 6.838], [2.07, 6.621, 4.187], [5.061, 9.215, 10.523], [8.702, 7.921, 9.892], [10.196, 7.355, 6.698], [4.214, 2.01, 0.133], [8.893, 1.324, 2.754], [0.948, 4.463, 7.308], [1.015, 4.474, 11.507], [0.257, 9.274, 9.419], [10.385, 2.253, 1.091], [1.564, 7.639, 2.118], [1.728, 0.096, 10.92], [2.333, 9.776, 3.018], [1.841, 2.188, 0.18], [2.092, 2.792, 8.675], [2.968, 0.48, 8.946], [4.679, 7.651, 8.832], [4.716, 4.664, 7.405], [1.897, 10.359, 7.99], [6.927, 6.534, 9.022], [7.292, 3.298, 0.492], [7.389, 9.598, 10.848], [0.723, 3.642, 3.258], [7.72, 9.394, 1.182], [0.507, 1.609, 2.003], [9.839, 1.782, 5.007], [5.0, 7.727, 0.307], [4.181, 10.764, 1.874], [10.945, 10.234, 1.055], [2.888, 4.442, 3.689], [4.753, 1.08, 2.246], [8.859, 11.412, 1.303], [9.381, 4.23, 4.663], [10.025, 4.507, 10.0], [11.209, 5.783, 8.392], [11.725, 6.449, 4.997], [8.218, 6.886, 5.076], [11.642, 10.964, 10.957], [6.767, 2.329, 2.628], [0.404, 11.279, 2.762], [3.247, 8.507, 7.068], [0.308, 2.679, 10.135], [3.532, 8.387, 4.759], [3.664, 4.33, 9.667], [7.206, 4.653, 7.528], [11.735, 3.963, 5.349], [4.144, 5.124, 1.77], [2.734, 6.157, 7.396], [4.966, 0.556, 10.454], [4.339, 3.508, 5.337], [5.842, 7.812, 4.169], [10.067, 9.19, 8.368], [6.112, 5.872, 2.837], [3.727, 10.87, 11.55], [2.961, 6.688, 0.517], [6.416, 4.067, 4.291], [11.508, 0.088, 4.795], [0.439, 6.978, 10.116], [10.507, 0.758, 8.025], [5.091, 4.179, 11.773], [5.709, 9.04, 2.155]]}}, "run_times": ["melt and quenches on learned NEPs in LAMMPS, and an anneal on PET-MAD-S 1.6, 6 runs (103 to 106 atoms): 4,582 to 8,943 s each on 4 vCPUs (AMD EPYC).", "r²SCAN+rVV10 relaxation in VASP, 6 runs (103 to 106 atoms): 464 to 913 s each on 16 vCPUs (AMD EPYC, Intel Xeon).", "r²SCAN response to a field in VASP, 2 runs (103 atoms): 1,219 to 1,309 s each on 16 vCPUs (AMD EPYC).", "r²SCAN+rVV10 force constants in VASP, 2 runs (103 atoms): 355 to 421 s each on 16 vCPUs (AMD EPYC).", "r²SCAN+rVV10 elastic constants in VASP, 6 runs (103 to 106 atoms): 536 to 1,253 s each on 16 vCPUs (AMD EPYC, Intel Xeon).", "HSE06 levels in VASP, 4 runs (103 to 106 atoms): 74 to 94 s each on 16 vCPUs (AMD EPYC).", "r²SCAN optical spectrum in VASP, 4 runs (103 to 106 atoms): 361 to 563 s each on 16 vCPUs (AMD EPYC, Intel Xeon).", "r²SCAN response to a field in VASP, with no result, 2 runs: 129 to 2,257 s each on 16 vCPUs (Intel Xeon)."]}